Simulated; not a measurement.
{"formula": "Sn2IF3", "space_group": "C222_1", "property": "elastic stiffness", "method": {"name": "r²SCAN, from the stresses under strains of about 1% with the atoms relaxed, at 0 K", "program": "dft", "known_error": "In our tests of r²SCAN on semiconductors and insulators without moments, the bulk modulus was typically 6% from the measured one (167 crystals), and the shear modulus 4%, mostly too high (57)."}, "notes": ["The constants are the independent ones, in Voigt's notation, with x along a and y in the plane of a and b.", "The first three moduli are a polycrystal's, as Hill's means of Reuss's and Voigt's bounds, and they give the sound speeds and the Debye temperature. The hydrostatic bulk modulus is a single crystal's, in the limit of zero pressure. The minimum conductivity is Cahill's estimate of what vibrations alone would carry in the same solid fully disordered, at high temperature, and isn't the crystal's.", "An elastically stable crystal can still have unstable vibrations.", "The values leave out spin–orbit coupling.", "The remaining notes are on the crystal's structure and ground state.", "The gap of a halide in r²SCAN is typically 25 to 35% too narrow, by our tests.", "With spin–orbit coupling a gap in r²SCAN is usually too narrow, so it needn't be nearer the real one than the gap without."], "values": {"bulk_modulus_GPa": 13.2, "shear_modulus_GPa": 8.9, "young_modulus_GPa": 21.7, "poisson_ratio": 0.23, "elastically_stable": true, "elastic_constants_GPa": {"C11": 20.4, "C12": 6.1, "C13": 8.9, "C22": 18.3, "C23": 12.8, "C33": 31.4, "C44": 9.7, "C55": 13.2, "C66": 9.5}, "density_g_per_cm3": 4.98, "hydrostatic_bulk_modulus_GPa": 12.5, "bulk_modulus_bounds_GPa": [12.5, 14.0], "shear_modulus_bounds_GPa": [8.4, 9.3], "universal_anisotropy_index": 0.65, "bulk_over_shear_modulus": 1.5, "young_moduli_along_x_y_z_GPa": [17.4, 12.7, 21.3], "linear_compressibilities_along_x_y_z_per_TPa": [34.7, 38.7, 6.22], "longitudinal_sound_speed_km_per_s": 2.24, "transverse_sound_speed_km_per_s": 1.33, "mean_sound_speed_km_per_s": 1.48, "debye_temperature_K": 154, "minimum_lattice_thermal_conductivity_W_per_m_K": 0.33}, "structure": {"cell": {"a": 4.418, "b": 14.121, "c": 9.008}, "sites": [["Sn", "8c", 0.0528, 0.141, 0.0382], ["I", "4b", 0, 0.4989, 0.25], ["F", "4b", 0, 0.2068, 0.25], ["F", "8c", -0.0079, 0.2884, 0.9591]], "relaxed_in": "r²SCAN", "starting_structure": "a calculated one from the Materials Project"}, "ground_state": {"method": "r²SCAN", "program": "dft", "energy_above_hull_meV_per_atom": 0, "magnetic_order": "none"}, "run_times": {"this_property": ["r²SCAN relaxation in a fixed cell for the elastic constants, 7 runs (12 atoms, 80 k-points): from 6 s (1 step) to 28 s (7 steps) on 16 vCPUs (AMD EPYC), summing to 2.4 min."]}}